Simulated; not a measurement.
{"material": "amorphous Zn₇₀Sn₁₈In₁₂ oxide", "nominal_atomic_percent": {"In": 5.36, "O": 55.36, "Sn": 8.04, "Zn": 31.25}, "how_its_cells_were_made": "The learned potential PET-MAD-S 1.6 cooled 6 melts of about 103 atoms (starting temperature 2300 to 3200 K) at 52 to 630 K/ps, with its pressure corrected to DFT's, to 45% of their starting temperature, and then to 300 K in a few ps. VASP, in r²SCAN+rVV10 without spin, then relaxed each glass's atoms and volume at 0 K. Springs kept the hot anions from pairing. So fast a quench leaves more disorder than a real glass has, and the composition may really crystallise or unmix.", "cells": 6, "density": {"method": "The volume that VASP's r²SCAN+rVV10 gave after the learned potential's quench.", "known_error": "It was 4% from the measured density (root mean square) in 45 oxide glasses and dense films.", "g_per_cm3": 6.07}, "thermal_conductivity": {"method": "Calculated by the harmonic theory of Allen and Feldman, in r²SCAN+rVV10 without spin, by our plane-wave PAW DFT code. That relaxed each cell's atoms again at its volume, to 0.003 eV/Å, and found its force constants by perturbation theory, at 500 eV and Γ. They were interpolated to 4×4×4 wavevectors, with the long-ranged forces of the Born charges. A mode's diffusivity sums its couplings to the others by the heat flux, and we gave that sum's delta function a Gaussian's standard deviation of 0.91 to 0.95 meV, which is four spacings of the lower half of the modes. The modes have Bose–Einstein statistics, and the structure is frozen at every temperature. Anharmonicity, the long free paths of sound waves, any electrons' heat and a film's interfaces are left out.", "known_error": "It usually reads low, and it failed its check on films. For about 55 bulk oxide glasses at room temperature, it gave a median 0.8 of the measured value, and 0.65 to 1.1 for eight in ten. About a quarter of those were measured as diffusivities, which we multiplied by our own heat capacities. For 19 oxide and nitride films the median was 0.8 too, but that range was 0.5 to 1.6, and it predicted the changes between one laboratory's films no better than assuming none. In–Zn and In–Ga–Zn oxides read 0.45 to 0.75, and no oxide of Hf or Zr could be checked. Other temperatures are nearly unchecked, and the cold values can be much lower still, as Si₃N₄'s was at 100 K.", "numerical_tests": "In tests on three to fourteen oxide cells each, other k-points, a higher cutoff or HSE06 moved the value at 300 K by under 2%. Twice the atoms moved Al₂O₃'s by 2%, and SiO₂'s by −1 ± 8%. VASP's force constants, with our own sum, agreed within 3% in two cells.", "at_300_k_w_per_m_k": 0.802, "its_standard_error_over_the_cells": 0.01, "by_cell_at_300_k_w_per_m_k": {"1": 0.766, "2": 0.814, "3": 0.799, "4": 0.839, "5": 0.757, "6": 0.837}, "thermal_diffusivity_at_300_k_mm2_per_s": 0.3, "by_temperature_w_per_m_k": {"100 K": 0.469, "150 K": 0.605, "200 K": 0.697, "250 K": 0.759, "300 K": 0.802, "400 K": 0.853, "500 K": 0.88, "600 K": 0.896}}, "minimum_thermal_conductivity": {"method": "Cahill and Pohl's formula, for comparison, with the speeds of sound from Voigt's averages of VASP's r²SCAN+rVV10 elastic constants. For those a learned potential proposed how the ions follow a strain.", "known_error": "For about 75 oxides and nitrides, the value at 300 K was a median 1.0 times the measured one, and 0.7 to 1.6 for eight in ten. Such cells' Young's moduli average about a fifth under the measured ones, so the speeds are probably a tenth low.", "longitudinal_and_transverse_speeds_km_per_s": [5.14, 2.54], "at_300_k_w_per_m_k": 0.95, "at_high_temperature_w_per_m_k": 1.1}, "thermodynamics": {"method": "Our harmonic sums over the same r²SCAN+rVV10 modes of our DFT code, at constant volume.", "known_error": "They weren't checked against measurements. They leave out anharmonicity, expansion, the glass transition and the configurational entropy.", "heat_capacity_j_per_g_k": {"100 K": 0.205, "150 K": 0.293, "200 K": 0.359, "250 K": 0.407, "300 K": 0.441, "400 K": 0.483, "500 K": 0.506, "600 K": 0.519}, "vibrational_entropy_at_300_k_j_per_k_and_mole_of_atoms": 22.7, "zero_point_energy_mev_per_atom": 60.1}, "vibrations": {"method": "Our sums over the same harmonic r²SCAN+rVV10 modes and Allen–Feldman diffusivities of our DFT code, with the cells pooled. A participation ratio is 1 where all atoms share a mode's energy equally.", "known_error": "They weren't checked against measurements. In four cells of various glasses, VASP's wavenumbers agreed within about 5 cm⁻¹ (root mean square). So small a cell describes the lowest band poorly, and overstates a localised mode's participation ratio.", "columns": ["per cent of the modes", "their mean diffusivity in mm²/s", "per cent of the conductivity at 300 K", "their mean participation ratio at Γ", "per cent of the infrared intensity at Γ, by the Born charges of every cell"], "by_wavenumber_per_cm": {"0 to 50": [1.7, 0.903, 6.6, 0.18, 0.2], "50 to 100": [10.6, 0.419, 18.4, 0.29, 1.4], "100 to 150": [13.6, 0.38, 21.0, 0.34, 1.9], "150 to 200": [9.9, 0.37, 14.5, 0.37, 3.6], "200 to 250": [8.5, 0.291, 9.4, 0.38, 4.6], "250 to 300": [7.2, 0.188, 4.9, 0.34, 7.0], "300 to 350": [5.7, 0.171, 3.4, 0.25, 12.7], "350 to 400": [6.0, 0.203, 3.9, 0.23, 18.4], "400 to 450": [6.7, 0.22, 4.4, 0.25, 17.5], "450 to 500": [6.6, 0.245, 4.5, 0.26, 11.4], "500 to 550": [6.8, 0.224, 3.8, 0.25, 7.8], "550 to 600": [6.5, 0.197, 3.0, 0.23, 6.2], "600 to 650": [5.4, 0.139, 1.6, 0.16, 3.6], "650 to 700": [3.3, 0.084, 0.5, 0.08, 2.5], "700 to 750": [1.2, 0.027, 0.1, 0.04, 0.9], "750 to 800": [0.3, 0.013, 0.0, 0.02, 0.4]}}, "dielectric_response": {"method": "Perturbation theory in r²SCAN+rVV10 by our DFT code, on a shifted 2×2×2 mesh, with the ions' part from the harmonic modes at Γ. One soft mode can dominate that part in a cell, so these are medians over every cell.", "known_error": "These weren't themselves checked against measurements. In 356 oxide cells both constants were a median 2% above those of a method in VASP, whose static constant erred by about 25% against measured oxides. That one was 1.6 to 1.8 times too high for five of nine films with much La or Zr, and only 0.4 to 0.6 of the four highest measured constants, those of Nb₂O₅, SrTa₂O₆, LaLuO₃ and a bismuth borate.", "electronic_dielectric_constant": 4.35, "static_dielectric_constant": 13.8, "mean_born_charges_e": {"In": 3.22, "O": -2.08, "Sn": 3.95, "Zn": 2.13}}, "notes_on_the_results": {"remarks": ["1 of the 6 melts showed Bragg peaks at first, and ended amorphous only when cooled again, faster."]}, "run_times": ["r²SCAN+rVV10 relaxation, perturbation theory with a field and Allen–Feldman sums in our DFT code, 6 runs (101 to 103 atoms): 603 to 779 s each on 16 vCPUs (AMD EPYC)."]}